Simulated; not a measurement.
{"series": "A metal's adatom takes a ligand from the terrace and desorbs (the element that it takes: F; the atoms of that element that it already has: 0; its other ligands, which are O atoms: 1; the atoms of that element on the cell's terrace: 1)", "what_changes": "the metal and its face", "about": "These values are gathered from the members' own records, and the series may have further members that aren't given here. A pair of members is compared in the methods that have both. The methods disagree on it if two put it in opposite orders, each by more than any stated margin, and it's otherwise too close to tell if one is within that margin. Signs are counted likewise. A percentage is null where the mean size is within the margin. Agreement between methods doesn't show that they're right.", "quantities": [{"quantity": "the barrier to the ligand's uptake, from the lowest earlier minimum, in eV", "methods_and_checks": [{"for": ["Mo on Mo(110)", "Nb on Nb(110)", "Ru on Ru(0001)", "Ta on Ta(110)", "W on W(110)"], "about": "Plane-wave PAW DFT on slabs in the DFT code, with no zero-point terms. A learned potential proposed the structures, r²SCAN+rVV10 converged them, and any other method is a single point on those. This sort of step hasn't been checked against measurements. In a related check of 14 measured bonds of H, O, Cl and I atoms to metals, r²SCAN+rVV10 overbound by a mean 12% (28% in the four with a halogen), where RPBE erred by 5%. RPBE has no dispersion term, so can put a state that dispersion binds, as it does a large adsorbed molecule, far too high. The methods' agreement is therefore also counted without it. Each member's path starts from just one arrangement. So a difference of several tenths of an eV, or as much as a barrier itself, may only reflect the side from which the ligand comes, or a missed path."}, {"for": ["Ru on Ru(10-10)"], "about": "Plane-wave PAW DFT on slabs in the DFT code, with no zero-point terms. A learned potential proposed the structures, r²SCAN+rVV10 converged them, and any other method is a single point on those. This sort of step hasn't been checked against measurements. In a related check of 14 measured bonds of H, O, Cl and I atoms to metals, r²SCAN+rVV10 overbound by a mean 12% (28% in the four with a halogen), where RPBE erred by 5%. The methods' agreement is therefore also counted without them. Each member's path starts from just one arrangement. So a difference of several tenths of an eV, or as much as a barrier itself, may only reflect the side from which the ligand comes, or a missed path."}], "members": [{"member": "Mo on Mo(110)", "note": "Its own record lists a doubt. The barrier counts from before a move of 2.8 Å to the path's start, whose own saddle wasn't located. ", "r²SCAN+rVV10": 0.43, "rev-vdW-DF2": 0.34, "RPBE": 0.28}, {"member": "Nb on Nb(110)", "note": "Its own record lists a doubt. It counts from a form of the surface 0.12 eV below the prepared one.", "rev-vdW-DF2": 0.36, "RPBE": 0.31}, {"member": "Ru on Ru(0001)", "note": "Its own record lists a doubt. The barrier's saddle is that of the approach across the terrace, with the new bond's atoms still 3.0 Å apart.", "r²SCAN+rVV10": 0.35, "rev-vdW-DF2": 0.3, "RPBE": 0.23}, {"member": "Ru on Ru(10-10)", "note": "Its own record lists a doubt. Its path ends 0.73 eV above the lowest adsorbed product found.", "r²SCAN+rVV10": 0.34, "rev-vdW-DF2": 0.42, "RPBE": 0.4}, {"member": "Ta on Ta(110)", "note": "Its own record lists a doubt. It counts from a form of the surface 0.19 eV below the prepared one. The barrier counts from before a move of 4.1 Å to the path's start, whose own saddle wasn't located. ", "r²SCAN+rVV10": 0.52, "RPBE": 0.5}, {"member": "W on W(110)", "note": "Its own record lists a doubt. The barrier's saddle is that of the approach across the terrace, with the new bond's atoms still 3.1 Å apart. The barrier counts from before a move of 5.3 Å to the path's start, whose own saddle wasn't located. ", "r²SCAN+rVV10": 0.3, "rev-vdW-DF2": 0.22, "RPBE": 0.14}]}, {"quantity": "the reaction energy of the ligand's uptake, to the lowest adsorbed product found, in eV", "methods_and_checks": [{"for": ["Mo on Mo(110)", "Nb on Nb(110)", "Ru on Ru(0001)", "Ta on Ta(110)", "W on W(110)"], "about": "Plane-wave PAW DFT on slabs in the DFT code, with no zero-point terms. A learned potential proposed the structures, r²SCAN+rVV10 converged them, and any other method is a single point on those. This sort of step hasn't been checked against measurements. In a related check of 14 measured bonds of H, O, Cl and I atoms to metals, r²SCAN+rVV10 overbound by a mean 12% (28% in the four with a halogen), where RPBE erred by 5%. RPBE has no dispersion term, so can put a state that dispersion binds, as it does a large adsorbed molecule, far too high. The methods' agreement is therefore also counted without it."}, {"for": ["Ru on Ru(10-10)"], "about": "Plane-wave PAW DFT on slabs in the DFT code, with no zero-point terms. A learned potential proposed the structures, r²SCAN+rVV10 converged them, and any other method is a single point on those. This sort of step hasn't been checked against measurements. In a related check of 14 measured bonds of H, O, Cl and I atoms to metals, r²SCAN+rVV10 overbound by a mean 12% (28% in the four with a halogen), where RPBE erred by 5%. The methods' agreement is therefore also counted without them."}], "members": [{"member": "Mo on Mo(110)", "note": "Its own record lists a doubt.", "r²SCAN+rVV10": -0.33, "rev-vdW-DF2": -0.44, "RPBE": -0.65}, {"member": "Nb on Nb(110)", "note": "Its own record lists a doubt. It counts from a form of the surface 0.12 eV below the prepared one.", "r²SCAN+rVV10": -0.02, "rev-vdW-DF2": -0.15, "RPBE": -0.22}, {"member": "Ru on Ru(0001)", "note": "Its own record lists a doubt.", "r²SCAN+rVV10": -0.43}, {"member": "Ru on Ru(10-10)", "note": "Its own record lists a doubt.", "r²SCAN+rVV10": -0.39, "rev-vdW-DF2": -0.36, "RPBE": -0.32}, {"member": "Ta on Ta(110)", "note": "Its own record lists a doubt. It counts from a form of the surface 0.19 eV below the prepared one.", "r²SCAN+rVV10": -0.3, "rev-vdW-DF2": -0.42, "RPBE": -0.64}, {"member": "W on W(110)", "note": "Its own record lists a doubt.", "r²SCAN+rVV10": -1.03, "rev-vdW-DF2": -1.03, "RPBE": -1.27}]}, {"quantity": "the desorption energy of the lowest adsorbed product found, in eV", "methods_and_checks": [{"for": ["Mo on Mo(110)", "Nb on Nb(110)", "Ru on Ru(0001)", "Ta on Ta(110)", "W on W(110)"], "about": "Plane-wave PAW DFT on slabs in the DFT code, with no zero-point terms. A learned potential proposed the structures, r²SCAN+rVV10 converged them, and any other method is a single point on those. This sort of step hasn't been checked against measurements. In a related check of 14 measured bonds of H, O, Cl and I atoms to metals, r²SCAN+rVV10 overbound by a mean 12% (28% in the four with a halogen), where RPBE erred by 5%. RPBE has no dispersion term, so can put a state that dispersion binds, as it does a large adsorbed molecule, far too high. The methods' agreement is therefore also counted without it."}, {"for": ["Ru on Ru(10-10)"], "about": "Plane-wave PAW DFT on slabs in the DFT code, with no zero-point terms. A learned potential proposed the structures, r²SCAN+rVV10 converged them, and any other method is a single point on those. This sort of step hasn't been checked against measurements. In a related check of 14 measured bonds of H, O, Cl and I atoms to metals, r²SCAN+rVV10 overbound by a mean 12% (28% in the four with a halogen), where RPBE erred by 5%. The methods' agreement is therefore also counted without them."}], "members": [{"member": "Mo on Mo(110)", "note": "Its own record lists a doubt.", "r²SCAN+rVV10": 5.59, "rev-vdW-DF2": 5.6, "RPBE": 4.37}, {"member": "Nb on Nb(110)", "note": "Its own record lists a doubt.", "r²SCAN+rVV10": 5.59, "rev-vdW-DF2": 5.32, "RPBE": 4.07}, {"member": "Ru on Ru(0001)", "note": "Its own record lists a doubt.", "r²SCAN+rVV10": 5.22, "rev-vdW-DF2": 5.11, "RPBE": 3.8}, {"member": "Ru on Ru(10-10)", "note": "Its own record lists a doubt.", "r²SCAN+rVV10": 6.35, "rev-vdW-DF2": 6.36, "RPBE": 5.01}, {"member": "Ta on Ta(110)", "note": "Its own record lists a doubt.", "r²SCAN+rVV10": 6.16, "rev-vdW-DF2": 5.59, "RPBE": 4.7}, {"member": "W on W(110)", "note": "Its own record lists a doubt.", "r²SCAN+rVV10": 6.48, "rev-vdW-DF2": 6.35, "RPBE": 5.3}], "agreement": {"margin": 0.03, "all methods but RPBE": {"on_each_member's_sign": {"agree": 6, "disagree": 0}, "on_each_pair's_order": {"agree": 12, "disagree": 0, "too_close_to_tell": 3}}, "all methods": {"on_each_member's_sign": {"agree": 6, "disagree": 0}, "on_each_pair's_order": {"agree": 12, "disagree": 0, "too_close_to_tell": 3}}, "rev-vdW-DF2 against r²SCAN+rVV10": {"on_each_member's_sign": {"agree": 6, "disagree": 0}, "on_each_pair's_order": {"agree": 12, "disagree": 0, "too_close_to_tell": 3}, "mean_difference": -0.177, "mean_absolute_difference_as_percent_of_the_mean_size": 3.1, "mean_absolute_difference_in_changes_between_members_as_percent_of_their_mean_size": 41.1}, "RPBE against r²SCAN+rVV10": {"on_each_member's_sign": {"agree": 6, "disagree": 0}, "on_each_pair's_order": {"agree": 14, "disagree": 0, "too_close_to_tell": 1}, "mean_difference": -1.36, "mean_absolute_difference_as_percent_of_the_mean_size": 23.0, "mean_absolute_difference_in_changes_between_members_as_percent_of_their_mean_size": 27.3}}}, {"quantity": "the reaction energy, to the product in the gas, in eV", "methods_and_checks": [{"for": ["Mo on Mo(110)", "Nb on Nb(110)", "Ru on Ru(0001)", "Ta on Ta(110)", "W on W(110)"], "about": "Plane-wave PAW DFT on slabs in the DFT code, with no zero-point terms. A learned potential proposed the structures, r²SCAN+rVV10 converged them, and any other method is a single point on those. This sort of step hasn't been checked against measurements. In a related check of 14 measured bonds of H, O, Cl and I atoms to metals, r²SCAN+rVV10 overbound by a mean 12% (28% in the four with a halogen), where RPBE erred by 5%. RPBE has no dispersion term, so can put a state that dispersion binds, as it does a large adsorbed molecule, far too high. The methods' agreement is therefore also counted without it."}, {"for": ["Ru on Ru(10-10)"], "about": "Plane-wave PAW DFT on slabs in the DFT code, with no zero-point terms. A learned potential proposed the structures, r²SCAN+rVV10 converged them, and any other method is a single point on those. This sort of step hasn't been checked against measurements. In a related check of 14 measured bonds of H, O, Cl and I atoms to metals, r²SCAN+rVV10 overbound by a mean 12% (28% in the four with a halogen), where RPBE erred by 5%. The methods' agreement is therefore also counted without them."}], "members": [{"member": "Mo on Mo(110)", "note": "Its own record lists a doubt.", "r²SCAN+rVV10": 5.25, "rev-vdW-DF2": 5.16, "RPBE": 3.71}, {"member": "Nb on Nb(110)", "note": "Its own record lists a doubt. It counts from a form of the surface 0.12 eV below the prepared one.", "r²SCAN+rVV10": 5.57, "rev-vdW-DF2": 5.18, "RPBE": 3.85}, {"member": "Ru on Ru(0001)", "note": "Its own record lists a doubt.", "r²SCAN+rVV10": 4.79, "rev-vdW-DF2": 4.65, "RPBE": 3.29}, {"member": "Ru on Ru(10-10)", "note": "Its own record lists a doubt.", "r²SCAN+rVV10": 5.96, "rev-vdW-DF2": 6.0, "RPBE": 4.69}, {"member": "Ta on Ta(110)", "note": "Its own record lists a doubt. It counts from a form of the surface 0.19 eV below the prepared one.", "r²SCAN+rVV10": 5.86, "rev-vdW-DF2": 5.17, "RPBE": 4.06}, {"member": "W on W(110)", "note": "Its own record lists a doubt.", "r²SCAN+rVV10": 5.45, "rev-vdW-DF2": 5.33, "RPBE": 4.03}], "agreement": {"margin": 0.03, "all methods but RPBE": {"on_each_member's_sign": {"agree": 6, "disagree": 0}, "on_each_pair's_order": {"agree": 10, "disagree": 2, "too_close_to_tell": 3}}, "all methods": {"on_each_member's_sign": {"agree": 6, "disagree": 0}, "on_each_pair's_order": {"agree": 10, "disagree": 2, "too_close_to_tell": 3}}, "rev-vdW-DF2 against r²SCAN+rVV10": {"on_each_member's_sign": {"agree": 6, "disagree": 0}, "on_each_pair's_order": {"agree": 10, "disagree": 2, "too_close_to_tell": 3}, "mean_difference": -0.232, "mean_absolute_difference_as_percent_of_the_mean_size": 4.5, "mean_absolute_difference_in_changes_between_members_as_percent_of_their_mean_size": 58.6}, "RPBE against r²SCAN+rVV10": {"on_each_member's_sign": {"agree": 6, "disagree": 0}, "on_each_pair's_order": {"agree": 13, "disagree": 1, "too_close_to_tell": 1}, "mean_difference": -1.54, "mean_absolute_difference_as_percent_of_the_mean_size": 28.1, "mean_absolute_difference_in_changes_between_members_as_percent_of_their_mean_size": 46.0}}}]}